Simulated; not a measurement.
{"defect": "S in place of O", "place": "0.7 Å into the amorphous HfO₂ from interface 1, monolayer MoS₂ under amorphous HfO₂", "stack": "amorphous HfO₂ on monolayer MoS₂", "series": ["S on the O site of amorphous HfO₂ in a stack of amorphous HfO₂ on monolayer MoS₂, by its depth at interface 1, monolayer MoS₂ under amorphous HfO₂"], "model": "The clean cell has 198 atoms and is 12.7 × 11.0 Å in the plane. It repeats 6 Å of monolayer MoS₂ and 13 Å of amorphous HfO₂, with no vacuum. The periodic stack alternates unstrained monolayer MoS₂ with amorphous HfO₂, whose outermost O atoms are 11 Å apart, across van der Waals gaps. One S atom has a weak bond of 2.9 Å to an exposed Hf. The oxide's faces have 2.9 hydroxyl groups per nm². The oxide was melted and quenched alone, between flat walls, on the learned potential NEP89, and then annealed on the learned potential PET-MAD, while a restraint kept the film from polarising along the normal. This one was chosen from 8 that r²SCAN+rVV10 relaxed, by their energies, gaps, built-in fields and odd coordinations. r²SCAN+rVV10 aged it by keeping whichever of 252 local disturbances lowered it without ordering the glass further, and relaxed its atoms and its period. It is one model of many possible local structures.", "method": "Plane-wave PAW DFT in our DFT code, with waves that fade out about a cutoff of 510 eV and end at 561, the one k-point (¼, ¼, ¼) and 0.01 eV of Gaussian smearing. The meta-GGA r²SCAN and the screened hybrid HSE06 each relaxed all the atoms, at a fixed lattice. In this stack r²SCAN has rVV10 and HSE06 has D3(BJ), and the others have no dispersion. In the model that corrects for periodic images, the sheet has its bulk crystal's permittivities over one layer's spacing, and a further 0.6 Å of vacuum, with smoothed edges, parts it from the insulator on each side. That width was fitted to the far atoms' potentials in 58 charged states of such stacks with glasses, and in five with h-BN. The learned potential PET-MAD, which knows no charge, relaxed 42 starts near this site and proposed 14 forms. Rough neutral single points, and then the relaxed states' orbitals, suggested which charges could be stable with the Fermi level between about -0.8 and 3.7 eV on HSE06's scale below. No charge past ±4 was tried, nor past ±2 in a cell that differs from the clean one only by an O atom or an added H. This case is an exception, as its search went on to +6. r²SCAN relaxed the likeliest forms, and some that were built by rule, with the charge +6, +5, +4, +3, +2, +1 or 0. In each charge that it held, it also relaxed any new form among the lowest two that another learned potential found from those forms and 32 or more distortions. That search had two rounds, whose starts and forms are counted together, repeats included. The second had more and other distortions, and handed up to twice as many forms to r²SCAN. HSE06 relaxed the lowest of them and further starts, with the charge +6, +5, +4, +3, +2, +1 or 0. Each charge's lowest state was then solved again, in every functional, with a free spin and a search for lower electronic states. A charge counts only if it stays at the defect. Its periodic images are removed by this study's own solution of Komsa and Pasquarello's model, with a Gaussian charge and a fitted dipole between layers of calculated permittivity, lined up at the far atoms. As a check, HSE06 relaxed each state again in a cell of twice the area, without that search. A layer's band edges are calculated apart, in the same functional on a k-mesh, and lined up by the potential at its inner atoms. They are the bulk material's, and lack a thin layer's confinement, though a monolayer's are those of the lone sheet. A crystal's have r²SCAN's shift from spin–orbit coupling, which nothing else has, and a glass's lie in the tails of its bands. No energy has vibrations or temperature.", "known_errors": "Against 10 measured levels of dangling bonds at Si and SiC under SiO₂, HSE06 was 0.58 eV off on average (28% of the gap). That failed our check, as it did no better between like cases than predicting no change. On Si its +1/0 levels were on average 0.31 eV too low (28%), and its 0/−1 levels 0.13 eV too high (12%). On SiC those of a C adatom over a second-layer C, which may not be the measured centre, were 2.01 eV too high (62%). Against 46 measured levels of main-group defects in bulk crystals, placed in the middle of such stacks' channels, HSE06 gave a value for 43, and was 0.13 eV off on average (7% of the gap). That missed our marks, but beat predicting no change between like cases. Against 24 measured levels of transition metals placed likewise, HSE06 was 0.18 eV off on average (13% of the gap). That passed our check. Against 9 measured levels in insulators, which are less surely assigned, HSE06 gave a value for 7, and was 0.54 eV off on average (8% of the insulator's calculated gap), mostly too low. That missed our marks, but beat predicting no change between like cases. Against 36 measured valence offsets at insulators, HSE06 was 0.73 eV off on average (36% of their size), mostly too low. That missed our marks, but beat predicting no change between like cases. HSE06's isotropic hyperfine couplings were a median of 22% from 9 measured ones. That missed our marks, but beat predicting no change between like cases. A 4×4 k-mesh moved r²SCAN's formation energies of seven defects by up to 0.03 eV (about 1%) in a stack on Si that is 12 Å wide, and a Si vacancy's by 0.18 eV (about 5%) in one of 11 Å. The search for forms had one round unless the method says two, and it can miss a lower one, above all in a glass. After one round, a harder search put some charge over 0.1 eV lower in r²SCAN in 18 of 70 random defects, by 0.55 eV on average (19% of those formation energies) and up to 1.3. After two, a third round did so in 8 of 50 others, by 0.47 eV on average (23% of those formation energies) and up to 1.0. A state with fewer than two unpaired electrons had our DFT code's light search for lower electronic states, and its standard one lowered none of 180 such states. In 139 defects, VASP's r²SCAN levels on the same structures differed by 0.02 eV on average (0.8% of the first layer's HSE06 gap).", "notes": ["In HSE06 these atoms have left their sites in the clean stack, by up to 1.9 Å: in charge +6, S199, Hf69, Hf75, O98 and O190; in charge +5 and +4, S199, Hf69 and Hf75. The energies and levels of such a charge include that rearrangement.", "In charge +6 and +2 the atoms ended in different forms in HSE06 and r²SCAN, so part of their difference is one of structure.", "In HSE06's charge +6 and +2 the stack has rebonded well beyond the defect, and an atom over 5 Å away has moved by over 1 Å. Its energy and levels include that rearrangement.", "In HSE06's charge +2 and +1 the whole sheet has slid along the film, as only so small a cell allows. That is in its energy.", "In HSE06's charge +6, +5, +4, +2 and +1 the atoms that have moved or rebonded reach nearly or right across the cell, so that form may need its own periodic images. ", "The defect may have further levels in its own layer's wider gap, since a charge whose orbital lies in the bands of monolayer MoS₂ can't be kept on it here.", "In charge +5 it lies 1.8 Å into the amorphous HfO₂ from interface 1, monolayer MoS₂ under amorphous HfO₂.", "In charge +4 it lies 1.8 Å into the amorphous HfO₂ from interface 1, monolayer MoS₂ under amorphous HfO₂."], "conventions": "Edges, levels and orbitals count from each functional's own valence edge of monolayer MoS₂, where that layer comes nearest to the defect. A formation energy has the Fermi level there, and exchanges atoms with orthorhombic S₈ and O₂ molecules. A solid element has its r²SCAN structure, a dense k-mesh, and no spin unless it's Cr, Mn, Fe, Co or Ni. Atoms keep their numbers in the clean stack. The near atoms' places count from the defect's centre, with z across the layers. Each is at its periodic image nearest that, so a bond may cross the cell's edge. An IAO charge is an atom's charge in our DFT code's intrinsic atomic orbitals. A distortion leaves out any shift of the whole sheet against the film.", "the_site_in_the_clean_stack_in_HSE06": {"atoms": [{"atom": "O160", "bonds_angstrom": ["Hf 1.963", "Hf 2.002"], "bond_angles_degrees": [103.3], "iao_charge": -0.78}]}, "band_edges_eV": {"HSE06": {"monolayer MoS₂": {"valence": 0.0, "conduction": 2.12}, "amorphous HfO₂": {"valence": -0.82, "conduction": 4.73}}, "HISS": {"monolayer MoS₂": {"valence": 0.0, "conduction": 2.14}, "amorphous HfO₂": {"valence": -1.26, "conduction": 5.1}}, "TASK": {"monolayer MoS₂": {"valence": 0.0, "conduction": 1.76}, "amorphous HfO₂": {"valence": -0.36, "conduction": 4.95}}, "r²SCAN": {"monolayer MoS₂": {"valence": 0.0, "conduction": 1.73}, "amorphous HfO₂": {"valence": -0.42, "conduction": 4.0}}}, "lowest held charges as the Fermi level rises through the gap of monolayer MoS₂": {"HSE06": ["+6", "+2", "0"], "HISS": ["+6", "+2", "0"], "TASK": ["+6", "+2", "0"], "r²SCAN": ["+6", "+2", "0"]}, "charge_transition_levels": [{"charges": "+6/+5", "eV": {"HSE06": 1.65, "HISS": 1.67}, "against monolayer MoS₂": {"in the gap": ["HSE06", "HISS", "TASK", "r²SCAN"]}, "in_HSE06": {"both_charges_can_be_the_lowest": false, "mass_weighted_distortion_angstrom_root_u": 28.2, "note": "The two charges differ in their bonds, so the distortion and any relaxation energy include that rebonding, which may have a barrier.", "from the edges of monolayer MoS₂, eV": {"over_valence": 1.65, "under_conduction": 0.47}, "from the edges of amorphous HfO₂, eV": {"over_valence": 2.48, "under_conduction": 3.08}}}, {"charges": "+6/+2", "eV": {"HSE06": 0.83, "HISS": 0.93, "TASK": 0.53}, "against monolayer MoS₂": {"in the gap": ["HSE06", "HISS", "TASK", "r²SCAN"]}, "in_HSE06": {"both_charges_can_be_the_lowest": true, "note": "The two charges differ in their bonds, so the distortion and any relaxation energy include that rebonding, which may have a barrier.", "from the edges of monolayer MoS₂, eV": {"over_valence": 0.83, "under_conduction": 1.29}, "from the edges of amorphous HfO₂, eV": {"over_valence": 1.65, "under_conduction": 3.9}}}, {"charges": "+5/+4", "eV": {"HSE06": 0.29, "HISS": 0.31, "TASK": 0.24, "r²SCAN": 0.04}, "against monolayer MoS₂": {"in the gap": ["HSE06", "HISS", "TASK", "r²SCAN"]}, "in_HSE06": {"both_charges_can_be_the_lowest": false, "mass_weighted_distortion_angstrom_root_u": 4.4, "from the edges of monolayer MoS₂, eV": {"over_valence": 0.29, "under_conduction": 1.83}, "from the edges of amorphous HfO₂, eV": {"over_valence": 1.12, "under_conduction": 4.44}, "at the fixed atoms of charge +5": {"vertical_level_eV": 1.42, "relaxation_energy_eV": 1.12}}}, {"charges": "+4/+2", "eV": {"HSE06": 0.69, "HISS": 0.86, "TASK": 0.25, "r²SCAN": 0.24}, "against monolayer MoS₂": {"in the gap": ["HSE06", "HISS", "TASK", "r²SCAN"]}, "in_HSE06": {"both_charges_can_be_the_lowest": false, "note": "The two charges differ in their bonds, so the distortion and any relaxation energy include that rebonding, which may have a barrier.", "from the edges of monolayer MoS₂, eV": {"over_valence": 0.69, "under_conduction": 1.43}, "from the edges of amorphous HfO₂, eV": {"over_valence": 1.51, "under_conduction": 4.04}}}, {"charges": "+2/+1", "eV": {"HSE06": 1.59, "HISS": 1.68, "r²SCAN": 1.16}, "against monolayer MoS₂": {"in the gap": ["HSE06", "HISS", "TASK", "r²SCAN"]}, "in_HSE06": {"both_charges_can_be_the_lowest": false, "note": "The two charges differ in their bonds, so the distortion and any relaxation energy include that rebonding, which may have a barrier.", "from the edges of monolayer MoS₂, eV": {"over_valence": 1.59, "under_conduction": 0.53}, "from the edges of amorphous HfO₂, eV": {"over_valence": 2.42, "under_conduction": 3.14}, "at the fixed atoms of charge +1": {"vertical_level_eV": 0.13, "relaxation_energy_eV": 1.47}}}, {"charges": "+2/0", "eV": {"HISS": 1.26, "TASK": 1.14, "r²SCAN": 0.86}, "against monolayer MoS₂": {"in the gap": ["HSE06", "HISS", "TASK", "r²SCAN"]}, "in_HSE06": {"both_charges_can_be_the_lowest": true, "note": "The two charges differ in their bonds, so the distortion and any relaxation energy include that rebonding, which may have a barrier.", "from the edges of monolayer MoS₂, eV": {"under_conduction": 0.93}, "from the edges of amorphous HfO₂, eV": {"over_valence": 2.01, "under_conduction": 3.55}}}, {"charges": "+1/0", "eV": {"HSE06": 0.78, "TASK": 0.75, "r²SCAN": 0.56}, "against monolayer MoS₂": {"in the gap": ["HSE06", "HISS", "TASK", "r²SCAN"]}, "in_HSE06": {"both_charges_can_be_the_lowest": false, "from the edges of monolayer MoS₂, eV": {"over_valence": 0.78, "under_conduction": 1.34}, "from the edges of amorphous HfO₂, eV": {"over_valence": 1.6, "under_conduction": 3.95}, "at the fixed atoms of charge +1": {"vertical_level_eV": 1.42, "relaxation_energy_eV": 0.64}, "at the fixed atoms of charge 0": {"vertical_level_eV": 0.25, "relaxation_energy_eV": 0.53}}}], "U = E(q+1) + E(q−1) − 2E(q), in eV, by q": {"+1": {"HSE06": -0.82, "HISS": -0.85, "TASK": -0.78, "r²SCAN": -0.6}}, "charge_states": [{"charge": "+6", "formation_energy_eV": {"HSE06": -3.34, "HISS": -3.51}, "in_HSE06": {"net_spin_moment_mu_B": 0, "atoms": [{"atom": "S199", "bonds_angstrom": {"O190": 1.452, "O166": 1.592, "O128": 1.599}, "bond_angles_degrees": [90.9, 105.8, 111.4], "iao_charge": 1.66}, {"atom": "Hf53", "bonds_angstrom": {"O183": 1.948, "O120": 2.083, "O110": 2.113, "O124": 2.155, "O155": 2.179, "O121": 2.304}, "iao_charge": 1.64, "iao_charge_in_the_clean_stack": 1.6}, {"atom": "O157", "bonds_angstrom": {"Hf73": 1.987, "Hf60": 2.042, "Hf93": 2.162}, "bond_angles_degrees": [98.7, 105.3, 153.2], "iao_charge": -0.72}, {"atom": "Hf59", "bonds_angstrom": {"O99": 1.969, "O113": 2.04, "O167": 2.09, "O120": 2.112, "O132": 2.2, "O180": 2.21}, "iao_charge": 1.54, "iao_charge_in_the_clean_stack": 1.55}, {"atom": "O155", "bonds_angstrom": {"H191": 0.973, "Hf53": 2.179, "Hf70": 2.312}, "bond_angles_degrees": [103.1, 107.3, 149.4], "iao_charge": -0.82, "iao_charge_in_the_clean_stack": -0.85}, {"atom": "Hf63", "bonds_angstrom": {"O116": 1.997, "O141": 2.04, "O178": 2.043, "O138": 2.083, "O98": 2.09}, "iao_charge": 1.65}, {"atom": "O190", "bonds_angstrom": {"S199": 1.452, "Hf89": 2.209}, "bond_angles_degrees": [129.8], "iao_charge": -0.77, "iao_charge_in_the_clean_stack": -0.79}, {"atom": "Hf67", "bonds_angstrom": {"O175": 1.931, "O174": 2.012, "O113": 2.052, "O143": 2.108, "O182": 2.154, "O132": 2.353}, "iao_charge": 1.51, "iao_charge_in_the_clean_stack": 1.52}], "new_bonds_angstrom": {"S13–Hf74": 3.19, "S39–Hf73": 3.02, "Hf52–O143": 2.24, "Hf53–O121": 2.3, "Hf69–O95": 2.01, "Hf69–O105": 1.98, "Hf69–O110": 2.17, "Hf73–O137": 2.21, "Hf74–O138": 2.06, "Hf75–O99": 1.97, "Hf75–O132": 2.13, "Hf92–O145": 2.32, "O128–S199": 1.6, "O166–S199": 1.59, "O190–S199": 1.45}, "broken_bonds_angstrom": {"Hf53–O157": 3.47, "Hf59–O155": 3.05, "Hf63–O190": 3.77, "Hf67–O144": 3.31, "Hf69–O166": 3.75, "Hf69–O190": 4.25, "Hf73–O105": 3.55, "Hf73–O141": 3.71, "Hf74–O99": 3.74, "Hf74–O143": 3.78, "Hf75–O95": 3.61, "Hf92–O98": 3.41, "Hf92–O174": 3.09, "Hf94–O144": 3.27}, "largest_move_of_a_host_atom_angstrom": {"within 5 Å": 1.91, "beyond": 1.42}, "included_correction_for_periodic_images_eV": 1.83, "near_atoms_angstrom": {"S199": [-1.74, -0.97, 0.82], "S2": [-1.42, -0.91, -2.19], "S10": [0.16, 1.81, -2.14], "O183": [2.1, 1.68, 0.87], "Hf77": [0.5, 2.24, 1.74], "O139": [-1.5, 2.25, 1.07], "S7": [1.74, -0.91, -2.16], "O95": [0.56, 0.52, 2.92], "O190": [-1.79, -2.41, 0.59], "O128": [-3.14, -0.28, 0.47], "O166": [-2.0, -0.77, 2.38], "Hf69": [1.74, -1.08, 2.56], "O124": [3.04, -0.86, 0.88], "Hf75": [-2.9, 1.18, 2.14], "O178": [1.86, -3.21, 1.35], "O129": [0.22, -2.18, 3.39], "Mo9": [-1.42, 0.92, -3.71], "Hf53": [3.87, 1.07, 1.38], "O138": [0.28, 4.21, 1.08], "O143": [-1.8, 1.63, 3.69], "O110": [3.3, 0.27, 3.25], "Hf73": [3.71, -2.79, 0.78], "O98": [-4.74, 1.09], "O99": [-4.61, 1.93, 1.51], "Hf89": [-3.13, -3.93, 1.46], "Hf63": [0.78, -4.89, 1.79], "Hf70": [-5.18, 0.51], "O121": [4.23, 3.26, 0.77], "O157": [4.52, -2.16, 2.48], "O132": [-4.18, 0.82, 3.81], "O155": [5.84, 0.47, 0.66], "O120": [4.77, 2.25, 2.84], "O141": [2.45, 5.16, 2.48], "O116": [0.3, -5.03, 3.72], "H191": [6.17, 1.18, 0.08], "O174": [3.04, 5.43], "Hf93": [4.43, -1.26, 4.44], "Hf67": [-3.07, 2.35, 5.21], "Hf59": [-5.83, 2.06, 3.05], "O180": [5.9, 0.33, 4.02], "O113": [-4.76, 3.17, 4.4], "O175": [-3.1, 1.06, 6.66], "Hf60": [6.15, -3.39, 2.52], "O167": [-6.24, 4.06, 2.59], "O182": [-3.25, 3.7, 6.88]}}, "higher_forms_without_the_electronic_search": {"r²SCAN": [{"eV_higher": 1.04, "net_spin_moment_mu_B": 0, "new_bonds_angstrom": {"Hf58–O159": 2.33, "Hf69–O95": 1.95, "Hf69–O105": 2.26, "Hf69–O110": 2.13, "Hf69–S199": 2.92, "Hf73–O137": 2.61, "Hf75–O99": 2.08, "Hf75–O132": 2.08, "Hf93–O130": 2.36, "O166–S199": 1.6, "O190–S199": 1.5}, "broken_bonds_angstrom": {"Hf50–O151": 3.06, "Hf63–O190": 3.25, "Hf69–O166": 3.33, "Hf69–O178": 3.24, "Hf69–O190": 3.81, "Hf73–O141": 3.34, "Hf74–O143": 3.31, "Hf75–O95": 3.34}}]}}, {"charge": "+5", "formation_energy_eV": {"HSE06": -1.69, "HISS": -1.84, "r²SCAN": 0.5}, "in_HSE06": {"net_spin_moment_mu_B": 1, "atoms": [{"atom": "S199", "bonds_angstrom": {"O190": 1.476, "O166": 1.561, "Hf69": 3.009}, "bond_angles_degrees": [89.7, 107.8, 116.2], "iao_charge": 1.26}, {"atom": "Hf50", "bonds_angstrom": {"O152": 2.028, "O106": 2.037, "O179": 2.085, "O118": 2.097, "O107": 2.133, "O134": 2.18, "O115": 2.674}, "iao_charge": 1.51, "iao_charge_in_the_clean_stack": 1.5}, {"atom": "O151", "bonds_angstrom": {"Hf85": 2.003, "Hf71": 2.044, "Hf65": 2.17}, "bond_angles_degrees": [100.6, 115.9, 143.0], "iao_charge": -0.71, "iao_charge_in_the_clean_stack": -0.74}, {"atom": "Hf63", "bonds_angstrom": {"O138": 1.952, "O178": 1.96, "O141": 2.015, "O116": 2.128, "O98": 2.174}, "iao_charge": 1.59}, {"atom": "O190", "bonds_angstrom": {"S199": 1.476, "Hf89": 2.265}, "bond_angles_degrees": [124.1], "iao_charge": -0.72, "iao_charge_in_the_clean_stack": -0.79}, {"atom": "Hf69", "bonds_angstrom": {"O95": 1.948, "O129": 1.971, "O124": 1.991, "O110": 2.093, "O105": 2.219, "S199": 3.009}, "iao_charge": 1.46, "iao_charge_in_the_clean_stack": 1.56}, {"atom": "O166", "bonds_angstrom": {"S199": 1.561, "Hf75": 2.206, "Hf83": 2.311}, "bond_angles_degrees": [112.3, 119.4, 124.8], "iao_charge": -0.77, "iao_charge_in_the_clean_stack": -0.76}, {"atom": "O178", "bonds_angstrom": {"Hf73": 1.952, "Hf63": 1.96}, "bond_angles_degrees": [133.8], "iao_charge": -0.73, "iao_charge_in_the_clean_stack": -0.74}], "new_bonds_angstrom": {"Hf50–O115": 2.67, "Hf52–O143": 2.09, "Hf58–O159": 2.31, "Hf69–O95": 1.95, "Hf69–O105": 2.22, "Hf69–O110": 2.09, "Hf69–S199": 3.01, "Hf73–O137": 2.54, "Hf75–O99": 2.06, "Hf75–O132": 2.06, "Hf93–O130": 2.35, "O166–S199": 1.56, "O190–S199": 1.48}, "broken_bonds_angstrom": {"Hf50–O151": 3.07, "Hf63–O190": 3.31, "Hf69–O166": 3.38, "Hf69–O178": 3.28, "Hf69–O190": 3.89, "Hf73–O141": 3.43, "Hf74–O143": 3.35, "Hf75–O95": 3.35}, "largest_move_of_a_host_atom_angstrom": {"within 5 Å": 1.89, "beyond": 0.7}, "hirshfeld_spins": {"S199": 0.5, "O190": 0.22, "O166": 0.09}, "hyperfine_couplings_MHz": [{"atom": "S199", "isotope": "S-33", "isotropic": 35.3, "principal_values": [-31.5, -25.0, 162.4]}, {"atom": "O190", "isotope": "O-17", "isotropic": -22.3, "principal_values": [-104.2, 18.2, 19.3]}, {"atom": "O166", "isotope": "O-17", "isotropic": -10.3, "principal_values": [-41.4, 4.4, 6.1]}, {"atom": "Hf69", "isotope": "Hf-177", "isotropic": 20.1, "principal_values": [17.7, 18.1, 24.4]}], "localised_orbitals": [{"eV": 0.98, "spin": "down", "filling": 0.0, "share_on_the_near_atoms": 0.94, "largest_shares": {"S199": 0.48, "O190": 0.19, "O166": 0.09}}], "near_atoms_angstrom": {"S199": [-1.0, -1.49, 1.1], "S2": [-0.93, -2.18], "S10": [0.2, 1.83, -2.15], "O139": [-1.38, 2.17, 1.21], "Hf77": [0.74, 2.32], "S7": [1.78, -0.91, -2.17], "O95": [0.39, 0.66, 2.86], "O124": [2.65, -1.06, 1.06], "O166": [-1.86, -1.05, 2.33], "O183": [2.53, 1.16], "Hf69": [1.5, -0.93, 2.68], "O190": [-1.3, -2.91, 0.82], "Hf75": [-2.84, 0.9, 2.01], "O128": [-3.65, -0.04, 0.51], "Mo9": [0.91, -3.7], "O129": [0.2, -2.22, 3.43], "O138": [0.62, 4.09, 0.73], "O178": [1.67, -3.77, 1.04], "O110": [3.08, 0.13, 3.54], "Hf73": [3.43, -2.97, 1.3], "O105": [2.73, -2.64, 3.37], "Hf83": [-1.6, -1.85, 4.48], "Hf89": [-3.1, -4.01, 1.63], "Hf63": [0.74, -5.3, 1.84], "O98": [-1.42, -5.43, 1.94], "O141": [2.45, 5.06, 2.71], "O116": [0.35, -5.12, 3.92], "O118": [2.52, -4.8, 5.51], "O107": [1.02, 4.26, 6.49], "Hf71": [1.87, 2.24, 7.66], "Hf65": [-0.94, 3.8, 7.28], "O179": [3.29, 3.68, 7.37], "O106": [0.8, -4.25, 8.0], "O151": [0.6, 3.4, 8.76], "Hf50": [2.38, -5.44, 7.5], "O115": [2.95, -3.09, 8.66], "Hf85": [1.04, 3.6, -8.9], "O134": [4.52, -5.02, 7.56], "O152": [2.51, 5.47, 9.52]}}}, {"charge": "+4", "formation_energy_eV": {"r²SCAN": 0.54}, "in_HSE06": {"net_spin_moment_mu_B": 0, "atoms": [{"atom": "S199", "bonds_angstrom": {"O190": 1.541, "O166": 1.645, "Hf69": 2.736}, "bond_angles_degrees": [91.4, 102.5, 112.8], "iao_charge": 0.9}, {"atom": "Hf50", "bonds_angstrom": {"O152": 2.034, "O106": 2.04, "O179": 2.079, "O118": 2.087, "O107": 2.128, "O134": 2.182, "O115": 2.678}, "iao_charge": 1.51, "iao_charge_in_the_clean_stack": 1.5}, {"atom": "O151", "bonds_angstrom": {"Hf85": 1.998, "Hf71": 2.047, "Hf65": 2.177}, "bond_angles_degrees": [100.2, 116.2, 143.2], "iao_charge": -0.71, "iao_charge_in_the_clean_stack": -0.74}, {"atom": "Hf63", "bonds_angstrom": {"O138": 1.954, "O178": 1.964, "O141": 2.022, "O116": 2.13, "O98": 2.175}, "iao_charge": 1.59}, {"atom": "O190", "bonds_angstrom": {"S199": 1.541, "Hf89": 2.139}, "bond_angles_degrees": [127.8], "iao_charge": -0.8, "iao_charge_in_the_clean_stack": -0.79}, {"atom": "Hf69", "bonds_angstrom": {"O95": 1.951, "O129": 1.954, "O124": 2.025, "O110": 2.255, "O105": 2.26, "S199": 2.736}, "iao_charge": 1.45, "iao_charge_in_the_clean_stack": 1.56}, {"atom": "O166", "bonds_angstrom": {"S199": 1.645, "Hf75": 2.14, "Hf83": 2.185}, "bond_angles_degrees": [103.7, 126.7, 126.8], "iao_charge": -0.74, "iao_charge_in_the_clean_stack": -0.76}, {"atom": "O178", "bonds_angstrom": {"Hf73": 1.962, "Hf63": 1.964}, "bond_angles_degrees": [132.7], "iao_charge": -0.74, "iao_charge_in_the_clean_stack": -0.74}], "new_bonds_angstrom": {"Hf52–O143": 2.09, "Hf58–O159": 2.33, "Hf69–O95": 1.95, "Hf69–O105": 2.26, "Hf69–O110": 2.26, "Hf69–S199": 2.74, "Hf73–O137": 2.48, "Hf75–O99": 2.11, "Hf75–O132": 2.1, "Hf93–O130": 2.34, "O166–S199": 1.64, "O190–S199": 1.54}, "broken_bonds_angstrom": {"Hf50–O151": 3.08, "Hf63–O190": 3.28, "Hf69–O166": 3.23, "Hf69–O178": 3.09, "Hf69–O190": 3.62, "Hf73–O141": 3.4, "Hf74–O143": 3.26, "Hf75–O95": 3.34}, "largest_move_of_a_host_atom_angstrom": {"within 5 Å": 1.68, "beyond": 0.67}, "localised_orbitals": [{"eV": -0.46, "spin": "both", "filling": 1.0, "share_on_the_near_atoms": 0.59, "largest_shares": {"S199": 0.29, "O190": 0.13, "O166": 0.05}}], "included_correction_for_periodic_images_eV": 0.75, "near_atoms_angstrom": {"S199": [-0.96, -1.37, 1.15], "S2": [-1.4, -0.93, -2.2], "S10": [0.2, 1.83, -2.17], "O139": [-1.38, 2.2], "Hf77": [0.74, 2.35, 1.52], "S7": [1.78, -0.92, -2.19], "O95": [0.43, 0.66, 2.86], "Hf69": [1.37, -1.02, 2.54], "O124": [2.69, -1.08, 1.01], "O183": [2.51, 1.55, 1.11], "O166": [-1.85, -1.01, 2.48], "O190": [-1.29, -2.86, 0.92], "Hf75": [-2.79, 0.85, 1.97], "O128": [-3.75, 0.0, 0.5], "Mo9": [0.91, -3.72], "O129": [0.19, -2.25, 3.49], "O178": [1.67, -3.72, 1.07], "O138": [0.65, 4.13, 0.74], "O110": [3.07, 0.12, 3.51], "Hf73": [3.46, -2.97, 1.34], "O105": [2.71, -2.64, 3.37], "Hf83": [-1.62, -1.85, 4.49], "Hf89": [-3.01, -3.94, 1.6], "Hf63": [0.74, -5.26, 1.86], "O98": [-1.42, -5.46, 2.0], "O141": [2.45, 5.08, 2.72], "O116": [0.35, -5.12, 3.95], "O118": [2.54, -4.8, 5.52], "O107": [1.03, 4.26, 6.5], "Hf71": [1.88, 2.23, 7.65], "Hf65": [-0.94, 3.79, 7.28], "O179": [3.29, 3.68, 7.39], "O106": [-4.25, 8.01], "O151": [0.6, 3.39, 8.76], "Hf50": [2.39, -5.44, 7.5], "Hf85": [1.05, 3.6, -8.91], "O115": [2.96, -3.09, 8.67], "O134": [4.53, -5.02, 7.56], "O152": [2.51, 5.47, 9.53]}}, "higher_forms_without_the_electronic_search": {"r²SCAN": [{"eV_higher": 0.53, "net_spin_moment_mu_B": 0, "new_bonds_angstrom": {"Hf58–O159": 2.49, "Hf69–O95": 2.22, "Hf73–O137": 2.43, "Hf75–O99": 2.09, "Hf75–O132": 2.07, "Hf93–O130": 2.34, "O95–S199": 1.63, "O166–S199": 1.66}, "broken_bonds_angstrom": {"Hf52–O95": 3.96, "Hf69–O166": 3.04, "Hf73–O141": 3.45, "Hf74–O143": 3.59, "Hf75–O95": 3.23, "Hf79–O169": 2.9}}, {"eV_higher": 0.71, "net_spin_moment_mu_B": 0, "new_bonds_angstrom": {"Hf69–S199": 2.54, "Hf73–O137": 2.5, "Hf74–O161": 2.67, "Hf75–O99": 2.16, "Hf75–O132": 2.11, "Hf83–O143": 2.2, "Hf89–O166": 2.36, "Hf92–O145": 2.44, "Hf93–O130": 2.46, "O95–S199": 1.61, "O166–S199": 1.67}, "broken_bonds_angstrom": {"S30–Hf70": 3.37, "Hf52–O95": 4.53, "Hf67–O143": 3.31, "Hf73–O141": 3.41, "Hf74–O143": 4.44, "Hf79–O169": 2.94, "Hf92–O174": 3.45}}]}}, {"charge": "+2", "formation_energy_eV": {"HSE06": -0.02, "HISS": 0.19, "r²SCAN": 1.02}, "in_HSE06": {"net_spin_moment_mu_B": 0, "atoms": [{"atom": "S199", "bonds_angstrom": {"O95": 1.816, "S30": 2.481, "Hf69": 2.533}, "bond_angles_degrees": [59.3, 118.0, 177.1], "iao_charge": -0.04}, {"atom": "S30", "bonds_angstrom": {"Mo1": 2.372, "Mo41": 2.375, "Mo29": 2.375, "S199": 2.481}, "bond_angles_degrees": [84.4, 84.5, 84.9, 113.9, 120.8, 148.5], "iao_charge": -0.12, "iao_charge_in_the_clean_stack": -0.22}, {"atom": "Hf70", "bonds_angstrom": {"O128": 1.898, "O127": 1.925, "O126": 1.979, "O137": 2.217, "O155": 2.471, "S18": 3.026}, "iao_charge": 1.49, "iao_charge_in_the_clean_stack": 1.49}, {"atom": "Hf52", "bonds_angstrom": {"O186": 2.042, "O174": 2.067, "O108": 2.073, "O143": 2.112, "O168": 2.116, "O159": 2.205}, "iao_charge": 1.58, "iao_charge_in_the_clean_stack": 1.61}, {"atom": "O95", "bonds_angstrom": {"S199": 1.816, "Hf77": 2.207, "Hf69": 2.24, "Hf75": 2.335}, "bond_angles_degrees": [76.5, 80.3, 97.5, 103.4, 110.1, 144.2], "iao_charge": -0.73}, {"atom": "Hf73", "bonds_angstrom": {"O105": 1.99, "O178": 2.008, "O157": 2.031, "O170": 2.045, "O124": 2.105, "O137": 2.706}, "iao_charge": 1.54, "iao_charge_in_the_clean_stack": 1.51}, {"atom": "O141", "bonds_angstrom": {"Hf58": 2.067, "Hf79": 2.111, "Hf63": 2.16}, "bond_angles_degrees": [103.5, 103.6, 151.9], "iao_charge": -0.79, "iao_charge_in_the_clean_stack": -0.83}, {"atom": "Hf74", "bonds_angstrom": {"O99": 1.934, "O139": 1.975, "O144": 2.044, "O162": 2.08, "O98": 2.115}, "iao_charge": 1.56, "iao_charge_in_the_clean_stack": 1.54}], "new_bonds_angstrom": {"S18–Hf70": 3.03, "S30–S199": 2.48, "Hf52–O143": 2.11, "Hf69–O95": 2.24, "Hf69–S199": 2.53, "Hf73–O137": 2.71, "Hf75–O132": 2.34, "Hf89–O166": 2.51, "Hf93–O130": 2.34, "O95–S199": 1.82}, "broken_bonds_angstrom": {"S30–Hf70": 4.89, "Hf52–O95": 3.42, "Hf73–O141": 3.31, "Hf74–O143": 3.65, "Hf79–O169": 2.84}, "largest_move_of_a_host_atom_angstrom": {"within 5 Å": 3.44, "beyond": 3.45}, "included_correction_for_periodic_images_eV": 0.19, "near_atoms_angstrom": {"S199": [-1.42, -0.12, 0.01], "O95": [-0.91, 0.23, 1.72], "O124": [1.59, -1.24, 1.18], "O183": [1.58, 1.56, 1.0], "Hf69": [-0.39, -1.93, 1.45], "S2": [1.15, -0.69, -2.26], "Hf77": [-0.21, 2.3], "S30": [-2.03, -0.7, -2.32], "O139": [-2.38, 2.34, 1.26], "Hf75": [-3.22, 0.48, 1.93], "O178": [-3.66, 1.18], "O190": [-1.62, -3.54, 1.05], "O166": [-2.88, -1.46, 2.42], "O129": [-0.47, -2.16, 3.41], "S10": [2.74, 2.05, -2.26], "Mo9": [1.15, 1.14, -3.79], "Mo1": [-0.42, -1.61, -3.81], "O168": [-0.01, 2.72, 3.33], "Hf73": [2.64, -3.0, 1.69], "Mo41": [-2.02, 1.15, -3.81], "O143": [-2.54, 1.15, 3.77], "O128": [-4.66, 0.12, 0.64], "O157": [3.85, -1.55, 2.45], "S7": [4.33, -0.7, -2.27], "Hf52": [-0.78, 1.5, 4.89], "O105": [2.18, -3.0, 3.62], "O155": [5.1, 0.45, 0.99], "O127": [-4.67, -2.77, 0.37], "Hf74": [-3.7, 3.79], "Mo29": [-3.62, -1.63, -3.83], "Hf63": [-0.35, -5.25, 1.77], "O108": [-1.49, 5.53], "S18": [-5.22, -0.72, -2.29], "O137": [5.09, -2.74, 0.57], "O141": [1.51, 5.02, 2.59], "O159": [1.3, 1.88, 5.52], "O99": [-5.2, 2.57, 1.57], "Hf70": [-5.9, -1.31, 0.6], "Hf79": [3.51, 4.39, 2.39], "O98": [-2.39, 5.3, 2.21], "Hf58": [0.98, 4.33, 4.46], "O170": [3.91, -4.59, 1.85], "O174": [-2.05, 3.1, 5.21], "O144": [-3.97, 3.96, 3.55], "O126": [-5.96, -1.78, 2.52], "O162": [-4.05, -5.49, 0.4], "O186": [-0.83, 1.66, 6.92]}}, "higher_forms_without_the_electronic_search": {"HSE06": [{"eV_higher": 0.03, "net_spin_moment_mu_B": 0, "new_bonds_angstrom": {"S2–Hf70": 3.06, "S7–S199": 2.06, "Hf52–O143": 2.12, "Hf69–O95": 2.16, "Hf69–S199": 2.65, "Hf75–O132": 2.46, "Hf89–O166": 2.52, "Hf93–O130": 2.43}, "broken_bonds_angstrom": {"S30–Hf70": 3.81, "Hf52–O95": 3.36, "Hf73–O141": 3.16, "Hf74–O143": 3.63}}]}}, {"charge": "+1", "formation_energy_eV": {"HSE06": 1.57, "HISS": 1.88, "r²SCAN": 2.18}, "in_HSE06": {"net_spin_moment_mu_B": 1, "atoms": [{"atom": "S199", "bonds_angstrom": {"S7": 2.459, "Hf69": 2.534, "Hf75": 2.629, "Hf77": 3.042}, "bond_angles_degrees": [68.4, 80.5, 101.9, 112.2, 119.0, 138.9], "iao_charge": -0.36}, {"atom": "S30", "bonds_angstrom": {"Mo29": 2.383, "Mo41": 2.387, "Mo1": 2.395}, "bond_angles_degrees": [82.8, 82.9, 83.0], "iao_charge": -0.22, "iao_charge_in_the_clean_stack": -0.22}, {"atom": "Hf70", "bonds_angstrom": {"O128": 1.933, "O127": 1.947, "O126": 1.964, "O137": 2.116, "O155": 2.392, "S2": 3.052}, "iao_charge": 1.51, "iao_charge_in_the_clean_stack": 1.49}], "new_bonds_angstrom": {"S2–Hf70": 3.05, "S7–S199": 2.46, "Hf69–S199": 2.53, "Hf75–S199": 2.63, "Hf77–S199": 3.04}, "broken_bonds_angstrom": {"S30–Hf70": 4.07}, "largest_move_of_a_host_atom_angstrom": {"within 5 Å": 2.86, "beyond": 2.88}, "hirshfeld_spins": {"S199": 0.44, "S7": 0.16, "Mo6": 0.15}, "hyperfine_couplings_MHz": [{"atom": "S7", "isotope": "S-33", "isotropic": 249.3, "principal_values": [232.2, 239.9, 275.9]}, {"atom": "S199", "isotope": "S-33", "isotropic": 58.8, "principal_values": [7.8, 8.4, 160.2]}, {"atom": "O95", "isotope": "O-17", "isotropic": -22.1, "principal_values": [-37.1, -14.6, -14.6]}, {"atom": "Mo6", "isotope": "Mo-95", "isotropic": -18.2, "principal_values": [-29.0, -18.1, -7.6]}], "localised_orbitals": [{"spin": "down", "filling": 0.0, "share_on_the_near_atoms": 0.66, "largest_shares": {"S199": 0.36, "S7": 0.13, "Mo6": 0.1}}], "included_correction_for_periodic_images_eV": 0.03, "near_atoms_angstrom": {"S199": [0.61, -0.16, -0.13], "Hf75": [-1.16, 0.54, 1.68], "S7": [-0.44, -0.73, -2.28], "O139": [-0.56, 2.39, 0.85], "Hf69": [1.02, -1.99, 1.57], "O128": [-2.72, 0.16, 0.59], "O95": [0.85, 0.74, 2.67], "O166": [-0.95, -1.3, 2.41], "Hf77": [1.49, 2.32, 1.4], "O124": [3.06, -1.35, 1.46], "S10": [-2.03, 2.03, -2.26], "O183": [3.24, 1.46, 0.97], "O190": [-0.18, -3.64], "O127": [-2.9, -2.73, 0.4], "Hf70": [-4.08, -1.21, 0.71], "O129": [1.1, -2.28, 3.52], "S2": [-3.65, -0.76, -2.28], "O178": [2.21, -3.63, 1.06], "O126": [-4.3, -1.7, 2.6], "Mo9": [-3.61, 1.09, -3.79], "O155": [-5.82, 0.39, 1.07], "Mo29": [4.32, -1.64, -3.82], "O137": [-5.64, -2.63, 0.52], "S30": [5.9, -0.74, -2.28], "Mo1": [-5.21, -1.65, -3.84], "Mo41": [5.9, 1.1, -3.82]}}, "higher_forms_without_the_electronic_search": {"r²SCAN": [{"eV_higher": 0.09, "net_spin_moment_mu_B": 1, "new_bonds_angstrom": {"S2–S199": 2.5, "Hf58–O159": 2.57, "Hf69–S199": 2.55, "Hf75–S199": 2.64, "Hf77–S199": 2.91}, "broken_bonds_angstrom": {"Hf74–O143": 3.16}}]}}, {"charge": "0", "formation_energy_eV": {"HSE06": 2.35, "HISS": 2.71, "r²SCAN": 2.74}, "in_HSE06": {"net_spin_moment_mu_B": 0, "atoms": [{"atom": "S199", "bonds_angstrom": {"Hf69": 2.478, "Hf75": 2.519, "Hf77": 2.802}, "bond_angles_degrees": [72.3, 83.3, 105.4], "iao_charge": -0.57}], "new_bonds_angstrom": {"Hf69–S199": 2.48, "Hf75–S199": 2.52, "Hf77–S199": 2.8}, "largest_move_of_a_host_atom_angstrom": {"within 5 Å": 0.23, "beyond": 0.21}, "localised_orbitals": [{"eV": 0.33, "spin": "both", "filling": 1.0, "share_on_the_near_atoms": 0.54, "largest_shares": {"S199": 0.29, "S2": 0.08, "Mo1": 0.07, "O95": 0.04}}], "included_correction_for_periodic_images_eV": 0.0, "near_atoms_angstrom": {"S199": [0.0, 0.0, 0.0], "Hf69": [0.37, -1.91, 1.54], "Hf75": [-1.83, 0.58, 1.63], "Hf77": [2.27, 1.42], "O139": [-1.26, 2.47, 0.86], "S2": [-0.89, -2.3], "O95": [0.15, 0.82, 2.8], "S7": [1.67, -0.87, -2.31], "S10": [0.07, 1.91, -2.31], "O124": [2.44, -1.32, 1.47], "O166": [-1.62, -1.25, 2.41], "O183": [2.63, 1.52, 1.03], "O128": [-3.43, 0.21, 0.58], "O190": [-3.58, 1.12], "O178": [1.55, -3.59, 1.04], "O129": [0.44, -2.21, 3.52], "Mo9": [-1.52, 0.96, -3.82]}}, "change of HSE06's formation energy in a cell of twice the area, eV": 0.02, "higher_forms_without_the_electronic_search": {"r²SCAN": [{"eV_higher": 0.1, "net_spin_moment_mu_B": 0, "new_bonds_angstrom": {"Hf69–S199": 2.51, "Hf75–S199": 2.56, "Hf77–S199": 2.73}, "broken_bonds_angstrom": {"Hf74–O143": 3.27}}, {"eV_higher": 0.47, "net_spin_moment_mu_B": 0, "new_bonds_angstrom": {"Hf69–O95": 2.11, "Hf69–S199": 2.44, "Hf75–S199": 2.53, "Hf77–S199": 2.8, "Hf92–O145": 2.53}, "broken_bonds_angstrom": {"Hf69–O190": 3.6, "Hf75–O95": 2.85, "Hf92–O174": 3.08}}]}}], "to_add_to_HSE06's_formation_energies_eV": {"with S from monolayer MoS₂ that is in equilibrium with the element Mo": 1.45, "with O from amorphous HfO₂ that is in equilibrium with the element Hf": -5.25}, "charges_tried_and_not_held": {"HSE06": {"+3": "a hole lay in the stack's own filled states, wholly or in part"}, "r²SCAN": {"+3": "a hole lay in the stack's own filled states, wholly or in part"}}, "agreement_of_the_functionals": {"formation_energies_of_one_sign": "3 of 6"}, "run_times": ["r²SCAN relaxation in our DFT code (198 atoms): 98 s on 16 vCPUs (AMD EPYC).", "search of the defect's forms with the learned potential PET-MAD, 2 runs (198 atoms): 182 to 201 s each on 16 vCPUs (AMD EPYC).", "r²SCAN single point with a search for lower states in our DFT code (198 atoms): 454 s on 16 vCPUs (AMD EPYC).", "r²SCAN rough single points on the proposed forms in our DFT code, 2 runs (198 atoms): 138 to 178 s each on 16 vCPUs (AMD EPYC 9755, Intel Xeon 6975P-C).", "r²SCAN relaxation in our DFT code, 42 runs (198 atoms): 14 to 43 s each on one H100.", "relaxations with a learned potential, and not DFT, 10 runs (198 atoms): 8 to 27 s each on one shared H100.", "r²SCAN single point with a search for lower states in our DFT code, 7 runs (198 atoms): 18 to 37 s each on one H100.", "HSE06 relaxation in our DFT code (198 atoms): 648 s on 16 vCPUs (AMD EPYC).", "HSE06 single point with a search for lower states in our DFT code (198 atoms): 58 s on one H200.", "HSE06 relaxation in our DFT code, 18 runs (198 to 396 atoms): 22 to 1,297 s each on one H100.", "HSE06 single point with a search for lower states in our DFT code, 10 runs (198 atoms): 52 to 122 s each on one H100.", "HISS single point with a search for lower states in our DFT code, 7 runs (198 atoms): 73 to 104 s each on one H100.", "TASK single point with a search for lower states in our DFT code, 6 runs (198 atoms): 19 to 27 s each on one H100.", "TASK single point with a search for lower states in our DFT code (198 atoms): 451 s on 16 vCPUs (AMD EPYC).", "HSE06 relaxation in our DFT code (396 atoms): 50 s on one H200."]}